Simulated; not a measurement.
{"formula": "Y12Cu6Bi", "space_group": "Im-3", "property": "magnetic moments under pressure", "method": {"name": "r²SCAN, from cells of slightly less and more volume with the shape and atoms relaxed, at 0 K", "program": "dft", "known_error": "In our tests of r²SCAN on three strongly magnetic metals, the net moment's fall with pressure was within 12% of the measured one in two of them, but three times too small in YFe₂, and in 29 crystals whose d ln m/d ln V was 1 or more, another meta-GGA found no magnetic order in half, and typically differed by a factor of two in the rest."}, "notes": ["The values leave out spin–orbit coupling."], "caution": "The crystal's structure or ground state is in some doubt; see the notes after the results.", "values": {"log_moment_slope_with_log_volume": -4.46, "hydrostatic_bulk_modulus_GPa": 54.8}, "structure": {"cell": {"a": 9.935}, "sites": [["Y", "24g", 0, 0.1893, 0.305], ["Cu", "12e", 0.1212, 0, 0.5], ["Bi", "2a", 0, 0, 0]], "relaxed_in": "r²SCAN", "starting_structure": "a calculated one from the Alexandria database"}, "ground_state": {"method": "r²SCAN", "program": "dft", "energy_above_hull_meV_per_atom": 23, "magnetic_order": "ferromagnetic", "kind_of_order_is_decided_in_this_method": false}, "notes_on_the_results": {"notes": ["With 2% less and more volume (steps of 0.02 in ln V), and the shape and atoms relaxed, in the same magnetic order, the pressure changes by +1.14 and −1.05 GPa, which is a bulk modulus of 54.8 GPa.", "The integral of the spin density's size, which is 0.07 μB per atom, changes by +7.98% when squeezed and by −9.85% when stretched, so d ln m/d ln V is −4.46. The net moment changes by +0.103 and −0.124 μB per formula unit.", "The remaining notes are on the crystal's structure and ground state.", "DFT often gives a metal weak moments that the real one lacks, so this one's may not be real."]}, "run_times": {"this_property": ["r²SCAN relaxation in a fixed cell, 3 runs (19 atoms, 6×6×6 k-mesh, spin-polarised): from 40 s to 88 s (both of those: 4 steps) on 16 vCPUs, summing to 3.6 min."]}}